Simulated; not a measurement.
{"reaction": "Ga(NMe2)2(OiPr) → Ga(NMe2)(OiPr) + NMe2", "what": "Loss of NMe2 from bis(dimethylamido)(isopropoxo)gallium as a radical, in the gas", "ligands": {"NMe2": "dimethylamido", "OiPr": "isopropoxo"}, "about": "Each species is calculated as one uncharged molecule in vacuum, in its lowest form found, whatever its form in a real solid, liquid or vapour. Molecules are chosen to fill series, and some have never been made.", "series": ["Loss of NMe2 from M(NMe2)2(OiPr) as a radical, in the gas", "Loss of X from Ga(OiPr)X2 as a radical, in the gas", "Loss of NMe2 from Ga(NMe2)2Z as a radical, in the gas", "Loss of NMe2 from Ga(NMe2)ₙ(OiPr)₃₋ₙ as a radical, in the gas"], "method": {"program": "The DFT code, in Gaussian basis sets, with all electrons and scalar relativity (X2C).", "structures": "Shapes, conformers and spins were searched with the learned potential OrbMol-v2. The lowest few of each spin were then relaxed in PBE0-D3(BJ), which also gave the harmonic vibrations. That used x2c-TZVPPall on C and H, and the energies' basis on other atoms.", "energies": "Single points on those structures, each with a search for lower electronic states, in x2c-TZVPPall (quadruple zeta from K on) with added diffuse functions, and with no counterpoise correction. Open shells are unrestricted, and so is a singlet where that lowers it. Each species has the spin that is lowest in ωB97M-V, which is the main method. ωB97M(2) is a double hybrid.", "CCSD(T)": "On restricted Hartree–Fock orbitals, in x2c-TZVPPall, plus MP2's change on going to x2c-QZVPPall with added diffuse functions. Hf to Hg instead have cc-pwCVTZ-PP and cc-pwCVQZ-PP, with core potentials. The valence is correlated, with any shells just under it, and the rest is frozen. It isn't extrapolated to a complete basis.", "thermal_terms": "An ideal gas at 1 bar, of rigid rotors with PBE0-D3(BJ)'s unscaled harmonic vibrations. The entropy of modes under about 100 cm⁻¹ is damped by Grimme's formula. Only one conformer counts, so entropies and free energies of floppy molecules are rough. All the methods share these terms, and the spin–orbit shift.", "charges_and_bond_orders": "Intrinsic charges and spin populations come from the DFT code's own form of intrinsic atomic orbitals, and bond orders are Wiberg–Mayer indices in similar orbitals.", "spin_orbit_coupling": "Only degenerate radicals' first-order lowering is counted, from their PBE0 orbitals, or for a free atom from the DFT code's built-in PBE atom."}, "check_against_measurements": "This reaction counts as unchecked, as the check had too few cases like it. On 36 measured main-group bond enthalpies (nearly all to H, halogens or alkyls, and none of them to Ga or In), ωB97M-V is off by a mean of 10 kJ/mol (3.1%), and passes the marks that were set beforehand.", "check_of_the_search": "Of 139 random reactions that were searched again, with 2.5 times the effort and other random starts, 0 of 263 species and 2 of 32 saddles came out over 4 kJ/mol lower. The largest fall in a barrier was 41 kJ/mol (13%). The reaction enthalpies moved by a mean of 0.1 kJ/mol (0.04%). That leaves out 1 whose repeat hadn't ended.", "products_less_reactants": {"enthalpy_at_298_K_kJ_per_mol": {"ωB97M-V": 300.5, "PBE0-D3(BJ)": 284.8, "r²SCAN-D4": 268.5, "ωB97M(2)": 307.7, "CCSD(T)": 312.5}, "agreement": "The 5 values agree on its sign. They span 44 kJ/mol, or 15% of ωB97M-V's.", "its_parts_kJ_per_mol": {"ωB97M-V electronic energy": 313.4, "spin–orbit shift": 0.0, "PBE0-D3(BJ) zero-point energy": -14.6, "heating to 298 K": 1.8}, "PBE0-D3(BJ)_entropy_at_298_K_J_per_mol_K": 189, "ωB97M-V_Gibbs_energy_at_1_bar_kJ_per_mol": {"298 K": 244, "500 K": 205, "700 K": 167}, "D3(BJ)_dispersion's_part_of_PBE0's_value_kJ_per_mol": 14.8}, "the_broken_bond_in_PBE0-D3(BJ)": {"ligand": "NMe2", "distances_Å": {"Ga–N": 1.81}, "bond_order": 0.92, "relaxed_force_constant_N_per_m": 368, "ligand's_intrinsic_charge_e": -0.31, "ligand's_Bader_charge_e": -0.54, "electronic_energy_to_part_the_unrelaxed_fragments_kJ_per_mol": 303, "their_relaxation_afterwards_kJ_per_mol": {"the rest": -5, "the ligand": -1}}, "ceilings_on_the_rate": {"method": "A rough ceiling, as no path was searched: the equilibrium constant, times the rate at which the two products would rejoin if every collision of hard spheres 5 Å across did so, and at most kT/h. A barrier to rejoining, a change of spin or the need to line up makes the real rate lower, perhaps by powers of ten. It's the forward rate alone, in the high-pressure limit, so a small molecule at a reactor's pressure can be far slower, and a surface far faster. The rates aren't checked against measurements, and an error of 10 kJ/mol changes one 8-fold at 300 °C. The methods share their entropies, whose error can be tenfold too, and isn't in the spread.", "200 °C": {"log10_of_the_rate_per_s": {"ωB97M-V": -13.4, "PBE0-D3(BJ)": -11.7, "r²SCAN-D4": -9.9, "ωB97M(2)": -14.2, "CCSD(T)": -14.7}, "spread_across_methods_in_powers_of_ten": 4.9, "in_ωB97M-V": {"set_by": "the products' parting", "ΔH_kJ_per_mol": 299, "log10_of_the_prefactor_of_exp(−ΔH/RT)_per_s": 19.6}}, "300 °C": {"log10_of_the_rate_per_s": {"ωB97M-V": -7.7, "PBE0-D3(BJ)": -6.2, "r²SCAN-D4": -4.7, "ωB97M(2)": -8.3, "CCSD(T)": -8.8}, "spread_across_methods_in_powers_of_ten": 4.0, "in_ωB97M-V": {"set_by": "the products' parting", "ΔH_kJ_per_mol": 298, "log10_of_the_prefactor_of_exp(−ΔH/RT)_per_s": 19.5}}, "400 °C": {"log10_of_the_rate_per_s": {"ωB97M-V": -3.6, "PBE0-D3(BJ)": -2.4, "r²SCAN-D4": -1.1, "ωB97M(2)": -4.2, "CCSD(T)": -4.6}, "spread_across_methods_in_powers_of_ten": 3.4, "in_ωB97M-V": {"set_by": "the products' parting", "ΔH_kJ_per_mol": 297, "log10_of_the_prefactor_of_exp(−ΔH/RT)_per_s": 19.4}}}, "species": [{"species": "Ga(NMe2)2(OiPr)", "name": "bis(dimethylamido)(isopropoxo)gallium", "formula": "C7H19GaN2O", "spin": "singlet", "starts_relaxed": {"by the learned potential": 32, "by DFT, until clearly higher": 2}, "in_PBE0-D3(BJ)": {"bonds_to_the_centre": [{"ligand": "NMe2", "count": 2, "distances_Å": {"Ga–N": 1.803}, "bond_order": 0.96, "relaxed_force_constant_N_per_m": 383, "ligand's_intrinsic_charge_e": -0.29}, {"ligand": "OiPr", "count": 1, "distances_Å": {"Ga–O": 1.783}, "bond_order": 0.82, "relaxed_force_constant_N_per_m": 348, "ligand's_intrinsic_charge_e": -0.43}], "angles_degrees": {"N–Ga–N": [125], "N–Ga–O": [112, 123]}, "centre's_charge_e": {"intrinsic": 1.03, "Bader": 1.73}, "dipole_moment_D": 1.33, "highest_filled_level_eV": -5.87, "orbital_gap_eV": 5.57, "zero_point_energy_kJ_per_mol": 687.6, "entropy_at_298_K_J_per_mol_K": 540, "strongest_harmonic_infrared_bands_[cm⁻¹,km/mol]": [[1018, 343], [1171, 101], [1248, 128], [2970, 466], [3000, 208]], "atoms_Å": "Ga 0.000 0.000 0.000; C 2.003 -1.999 -0.088; N 1.590 -0.683 -0.504; C 2.577 0.006 -1.289; H 2.190 -2.656 -0.951; H 1.236 -2.463 0.533; H 2.933 -1.961 0.498; H 2.265 1.027 -1.511; H 3.537 0.068 -0.755; H 2.773 -0.502 -2.245; C -0.427 2.017 -2.001; N -0.759 1.484 -0.706; C -1.777 2.241 -0.029; H 0.287 1.377 -2.520; H 0.009 3.025 -1.934; H -1.320 2.094 -2.639; H -2.717 2.264 -0.600; H -1.468 3.284 0.128; H -1.996 1.816 0.952; C -2.963 -1.294 0.387; C -2.130 -0.991 1.620; C -2.318 -2.045 2.693; O -0.755 -0.931 1.319; H -2.661 -2.254 -0.038; H -2.830 -0.520 -0.374; H -4.026 -1.344 0.632; H -2.462 -0.026 2.032; H -2.016 -3.023 2.312; H -3.362 -2.101 3.010; H -1.702 -1.813 3.562"}}, {"species": "Ga(NMe2)(OiPr)", "name": "(dimethylamido)(isopropoxo)gallium", "formula": "C5H13GaNO", "spin": "doublet", "⟨S²⟩_in_ωB97M-V": 0.753, "starts_relaxed": {"by the learned potential": 36, "by DFT, until clearly higher": 2}, "in_PBE0-D3(BJ)": {"bonds_to_the_centre": [{"ligand": "NMe2", "count": 1, "distances_Å": {"Ga–N": 1.825}, "bond_order": 1.03, "relaxed_force_constant_N_per_m": 338, "ligand's_intrinsic_charge_e": -0.27}, {"ligand": "OiPr", "count": 1, "distances_Å": {"Ga–O": 1.804}, "bond_order": 0.9, "relaxed_force_constant_N_per_m": 293, "ligand's_intrinsic_charge_e": -0.38}], "angles_degrees": {"N–Ga–O": [111]}, "centre's_charge_e": {"intrinsic": 0.65, "Bader": 1.12}, "centre's_intrinsic_spin_population": 0.74, "dipole_moment_D": 0.72, "highest_filled_level_eV": -5.89, "orbital_gap_eV": 3.11, "zero_point_energy_kJ_per_mol": 470.2, "entropy_at_298_K_J_per_mol_K": 450, "strongest_harmonic_infrared_bands_[cm⁻¹,km/mol]": [[1004, 216], [1198, 127], [2975, 250], [3007, 95], [3111, 76]], "atoms_Å": "Ga 0.000 0.000 0.000; C 1.145 2.313 -1.239; N -0.055 1.599 -0.878; C -1.269 2.262 -1.266; H 1.210 2.459 -2.326; H 1.174 3.308 -0.772; H 2.030 1.762 -0.919; H -1.320 2.407 -2.354; H -1.356 3.254 -0.801; H -2.143 1.678 -0.968; C 1.647 -2.938 0.234; C 2.100 -1.695 0.977; C 1.637 -1.699 2.422; O 1.699 -0.522 0.311; H 1.980 -2.905 -0.804; H 0.554 -3.006 0.244; H 2.046 -3.843 0.698; H 3.198 -1.672 0.969; H 1.962 -0.790 2.929; H 2.035 -2.560 2.963; H 0.544 -1.748 2.467"}}, {"species": "NMe2", "name": "dimethylaminyl radical", "formula": "C2H6N", "smiles": "C[N]C", "spin": "doublet", "⟨S²⟩_in_ωB97M-V": 0.754}], "run_times": ["search over shapes, conformers and spins, with the learned potential OrbMol-v2, 3 runs (9 to 30 atoms): 11 to 137 s each on 4 vCPUs (AMD EPYC, Intel Xeon).", "PBE0-D3(BJ) relaxations and vibrations, in the DFT code (30 atoms): 300 s on 16 vCPUs (AMD EPYC).", "single points in four functionals, with PBE0's charges and bond orders, in the DFT code (30 atoms): 115 s on 16 vCPUs (AMD EPYC).", "PBE0-D3(BJ) relaxations and vibrations, in the DFT code (21 atoms): 348 s on 8 vCPUs (AMD EPYC).", "single points in four functionals, with PBE0's charges and bond orders, in the DFT code (21 atoms): 110 s on 8 vCPUs (AMD EPYC).", "PBE0-D3(BJ) relaxations and vibrations, in the DFT code (9 atoms): 16 s on 4 vCPUs (AMD EPYC).", "single points in four functionals, with PBE0's charges and bond orders, in the DFT code (9 atoms): 31 s on 4 vCPUs (AMD EPYC).", "CCSD(T) in a triple-zeta basis, and MP2 in a quadruple-zeta one, in the DFT code, 2 runs (21 to 30 atoms): 47 to 50 s each on one H200.", "CCSD(T) in a triple-zeta basis, and MP2 in a quadruple-zeta one, in the DFT code (9 atoms): 28 s on 8 vCPUs (AMD EPYC).", "PBE0-D3(BJ) single points of the two unrelaxed fragments, in the DFT code (21 atoms): 9 s on 8 vCPUs (AMD EPYC)."]}